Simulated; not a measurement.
{"formula": "K2Na2Nd4Nb2O13", "space_group": "C2/c", "property": "effective masses", "method": {"name": "r²SCAN without spin–orbit coupling or phonons, as the bare bands' conductivity masses, averaged over each edge's carriers at 300 K", "program": "Our DFT code and BoltzTraP2 26.3.1"}, "notes": ["A carrier's mass is the harmonic mean over directions.", "The distance to the next band is the least at one k-point, among the states within 0.1 eV of the edge.", "A density-of-states mass gives the effective density of states at 300 K, and can lie under the conductivity mass where a band isn't parabolic.", "Real 4f levels, which are left out, can lie within the gap, and then take the place of a band edge.", "Values are capped at 50 mₑ. A heavier mass is only rough, and the interpolation's noise can make it far too light.", "Coordinates of k are in the reciprocal axes of the conventional cell.", "The remaining notes are on the crystal's structure and ground state.", "Nd is calculated as trivalent, with its 4f electrons held in the core, so their moment and levels are left out. Its PAW file is pslibrary's, regenerated with an added f projector that was set by agreement with VASP.", "The gap in r²SCAN is usually too narrow, but the 4f levels that are left out, above all Pr's and Tb's, can really lie inside a wide gap, and make the real one narrower still."], "caution": "Some of these results are doubtful; see the notes after them.", "values": {"electron_mass_mₑ": 21, "electron_masses_by_direction_mₑ": {"along c": 14, "along b": 16, "normal to the bc plane": "over 50"}, "electron_density_of_states_mass_mₑ": 12, "effective_density_of_conduction_states_at_300_K_per_cm3": 1e+21, "conduction_bottom_at": "zone-boundary point k = (0.5, 0.5, 0)", "distance_to_the_next_conduction_band_eV": 0.0, "hole_mass_mₑ": 4.0, "hole_masses_by_direction_mₑ": {"along b": 1.5, "along c": 14, "normal to the bc plane": "over 50"}, "hole_density_of_states_mass_mₑ": 6.0, "effective_density_of_valence_states_at_300_K_per_cm3": 3.7e+20, "valence_top_at": "Γ", "distance_to_the_next_valence_band_eV": 0.0}, "structure": {"cell": {"a": 24.373, "b": 5.736, "c": 11.352, "beta": 116.68}, "sites": [["K", "8f", 0.2492, 0.0502, 0.1327], ["Na", "8f", 0.1595, 0.465, 0.5245], ["Nd", "8f", 0.0641, 0.0451, 0.951], ["Nd", "8f", 0.0642, 0.4631, 0.6744], ["Nb", "8f", 0.1531, 0.0322, 0.2847], ["O", "4e", 0, 0.7417, 0.25], ["O", "8f", 0.0012, 0.2516, 0.4756], ["O", "8f", 0.105, 0.2291, 0.3435], ["O", "8f", 0.1327, 0.1922, 0.6419], ["O", "8f", 0.1341, 0.2682, 0.1427], ["O", "8f", 0.1368, 0.2243, 0.8779], ["O", "8f", 0.2366, 0.0619, 0.3772]], "relaxed_in": "r²SCAN", "starting_structure": "a measured one from the Crystallography Open Database"}, "ground_state": {"method": "r²SCAN", "program": "our DFT code", "energy_above_hull_meV_per_atom": 0, "magnetic_order_without_4f_moments": "none"}, "notes_on_the_results": {"notes": ["Electrons, whose edge lies at the zone-boundary point k = (0.5, 0.5, 0): 14.0 mₑ along c, 15.9 along b and 120 normal to the bc plane, with a harmonic mean of 21.0. Their density-of-states mass, with all bands and valleys, is 11.6 mₑ. At the edge's own wavevector, the next band lies 0.09 eV higher. Among the states within 0.1 eV of the edge, that vertical distance falls to zero.", "Holes, whose edge lies at Γ: 1.49 mₑ along b, 14.1 along c and 770 normal to the bc plane, with a harmonic mean of 4.04. Their density-of-states mass, with all bands and valleys, is 6.00 mₑ. At the edge's own wavevector, the next band lies 0.03 eV lower. Among the states within 0.1 eV of the edge, that vertical distance falls to zero.", "HSE06 puts the conduction bottom at Γ, so the electrons' masses may differ from these."], "on_the_method": {"known_error": "We have no test on bands as narrow as its electrons' and holes', whose masses depend strongly on the functional, and whose real carriers often hop as small polarons."}}, "run_times": {"this_property": ["Our DFT code, r²SCAN single point with band energies, 6 runs (46 atoms, 16 k-points): from 11 s (bands at 1 k-point) to 3.5 min (bands at 320 k-points) on 16 vCPUs (AMD EPYC), summing to 9.5 min.", "BoltzTraP2, band interpolation and Boltzmann transport (46 atoms, 17 bands, 435 irreducible k-points): 5 s on 4 vCPUs (AMD EPYC).", "Together these used 2.5 vCPU-hours."]}}